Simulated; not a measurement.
{"material": "amorphous Dy₁O₀.₉₁N₀.₃₉ on 4H-SiC", "family": "amorphous insulators on GaN and silicon carbide", "design": {"channel": "4H-SiC", "host": "Dy", "guest": null, "share": 0.4, "nitrogen": 0.3}, "what": "one periodic stack of amorphous Dy₁O₀.₉₁N₀.₃₉ and 4H-SiC(0001), with two interfaces", "formula": "Dy41C120H24N19O45Si120", "method": "Quenched from the melt with the learned potential PET-MAD, and partly relaxed in r²SCAN (our DFT code) with the channel's inner planes held. The barriers use this stack's line-up, HSE06 edges for the channel, and dielectric-dependent PBE0 edges for the vibrating glass. The channel is two mirrored halves, whose backs are capped with hydrogen and face each other across a gap.", "check_against_measurements": {"summary": "Barriers for holes were compared with 18 photoemission values from three groups, mostly of simple oxides on GaN. A change of insulator within one group's values was 0.63 eV off, against 1.03 eV for predicting no change, but among the metal oxides alone it was hardly better than predicting no change. Barriers for electrons failed the same check (1.6 eV off, no better than no change), and oxynitrides, the interface's own dipole and the other properties are unchecked.", "properties": {"barrier for holes": {"bar": "missed, with an error in a change of 0.63 eV, where 0.5 was allowed and predicting no change gives 1.03", "least_change_taken_as_resolved": "0.65 eV"}}, "failed": {"barrier for electrons": "an error in a change of 1.63 eV, against a bar of 0.50 and 1.60 for predicting no change"}}, "known_limit": "Against 12 measured cases on GaN and SiC, ten of this method's conduction edges were within about 0.8 eV, as often high as low. MgO's was about 3 eV too low, and that of an oxide of Al and Ti 1.5 eV too high. So a change in the barrier for electrons between insulators was no better than predicting none. Where our DFT code holds a lanthanide's 4f shell in the core, it uses pslibrary's PAW files with an added f projector. That projector was set by agreement with VASP, so a repeat in VASP isn't wholly independent.", "caveats": ["The learned potential treated Dy as Y. DFT has Dy with its 4f shell in the core, so the edges leave out any 4f levels.", "By our own rule, a cell is partly crystallised if its cations' strongest Bragg peak is over half a perfect crystal's. Glassy ones have 0.15 to 0.4 of it, and some lie between.", "The hybrid's gaps of these glasses can miss those of real films by about 2 eV either way. Silica's is 9.9 eV against a measured 8.9 (Afanas'ev and Stesmans, 2000), and MgO's barriers on GaN are 2.3 eV for holes and 0.1 for electrons, against a measured 1.2 and 2.8 (Supardan and colleagues, 2019)."], "quench_ps": 13.8, "partly_crystallised": false, "strongest_bragg_peak_of_the_cations": 0.374, "barriers_ev": {"electrons": -0.342, "holes": 0.426}, "r2scan_gap_at_one_k_point_ev": 1.221, "largest_force_left_ev_angstrom": 0.304, "structure_from_learned_potential": {"lattice_angstrom": [[9.228, 5.328, 0.0], [-9.228, 5.328, 0.0], [0.0, 0.0, 48.273]], "sites_fractional": [["Si", 0.9994, 0.5002, 0.57], ["Si", 0.1644, 0.8314, 0.558], ["Si", 0.0078, 0.0097, 0.5674], ["Si", 0.1649, 0.3409, 0.5683], ["Si", 0.336, 0.6878, 0.5696], ["Si", 0.3365, 0.1707, 0.5709], ["Si", 0.4956, 0.5015, 0.569], ["Si", 0.6718, 0.8352, 0.569], ["Si", 0.5063, 0.0101, 0.5664], ["Si", 0.673, 0.3399, 0.5688], ["Si", 0.8289, 0.6665, 0.5687], ["Si", 0.8288, 0.1622, 0.5664], ["C", 0.1638, 0.6643, 0.5534], ["C", 0.3327, 0.0019, 0.5547], ["C", 0.173, 0.1757, 0.5553], ["C", 0.332, 0.51, 0.5563], ["C", 0.508, 0.8422, 0.555], ["C", 0.5014, 0.3354, 0.5561], ["C", 0.6647, 0.6669, 0.5552], ["C", 0.8368, 0.9991, 0.5543], ["C", 0.6691, 0.1738, 0.5534], ["C", 0.8363, 0.5054, 0.5553], ["C", 0.9975, 0.8357, 0.555], ["C", 0.997, 0.3334, 0.555], ["Si", 0.166, 0.6645, 0.5146], ["Si", 0.3342, 0.0015, 0.5148], ["Si", 0.1683, 0.1693, 0.5161], ["Si", 0.3331, 0.5021, 0.5165], ["Si", 0.5019, 0.8344, 0.5159], ["Si", 0.5, 0.3337, 0.5165], ["Si", 0.6657, 0.6661, 0.516], ["Si", 0.8337, 0.9997, 0.5155], ["Si", 0.6674, 0.1683, 0.5151], ["Si", 0.8334, 0.5005, 0.5161], ["Si", 0.9982, 0.8332, 0.5148], ["Si", 0.9994, 0.3334, 0.5159], ["C", 0.1667, 0.5, 0.5026], ["C", 0.3333, 0.8333, 0.5026], ["C", 0.1667, 1.0, 0.5026], ["C", 0.3333, 0.3333, 0.5026], ["C", 0.5, 0.6667, 0.5026], ["C", 0.5, 0.1667, 0.5026], ["C", 0.6667, 0.5, 0.5026], ["C", 0.8333, 0.8333, 0.5026], ["C", 0.6667, 1.0, 0.5026], ["C", 0.8333, 0.3333, 0.5026], ["C", 0.0, 0.6667, 0.5026], ["C", 0.0, 0.1667, 0.5026], ["Si", 0.1667, 0.5, 0.4634], ["Si", 0.3333, 0.8333, 0.4634], ["Si", 0.1667, 1.0, 0.4634], ["Si", 0.3333, 0.3333, 0.4634], ["Si", 0.5, 0.6667, 0.4634], ["Si", 0.5, 0.1667, 0.4634], ["Si", 0.6667, 0.5, 0.4634], ["Si", 0.8333, 0.8333, 0.4634], ["Si", 0.6667, 1.0, 0.4634], ["Si", 0.8333, 0.3333, 0.4634], ["Si", 0.0, 0.6667, 0.4634], ["Si", 0.0, 0.1667, 0.4634], ["C", 0.1667, 0.6667, 0.4503], ["C", 0.3333, 0.0, 0.4503], ["C", 0.1667, 0.1667, 0.4503], ["C", 0.3333, 0.5, 0.4503], ["C", 0.5, 0.8333, 0.4503], ["C", 0.5, 0.3333, 0.4503], ["C", 0.6667, 0.6667, 0.4503], ["C", 0.8333, 0.0, 0.4503], ["C", 0.6667, 0.1667, 0.4503], ["C", 0.8333, 0.5, 0.4503], ["C", 0.0, 0.8333, 0.4503], ["C", 0.0, 0.3333, 0.4503], ["Si", 0.1667, 0.6667, 0.4112], ["Si", 0.3333, 0.0, 0.4112], ["Si", 0.1667, 0.1667, 0.4112], ["Si", 0.3333, 0.5, 0.4112], ["Si", 0.5, 0.8333, 0.4112], ["Si", 0.5, 0.3333, 0.4112], ["Si", 0.6667, 0.6667, 0.4112], ["Si", 0.8333, 0.0, 0.4112], ["Si", 0.6667, 0.1667, 0.4112], ["Si", 0.8333, 0.5, 0.4112], ["Si", 0.0, 0.8333, 0.4112], ["Si", 0.0, 0.3333, 0.4112], ["C", 1.0, 0.5, 0.3983], ["C", 0.1667, 0.8333, 0.3983], ["C", 0.0, 0.0, 0.3983], ["C", 0.1667, 0.3333, 0.3983], ["C", 0.3333, 0.6667, 0.3983], ["C", 0.3333, 0.1667, 0.3983], ["C", 0.5, 0.5, 0.3983], ["C", 0.6667, 0.8333, 0.3983], ["C", 0.5, 1.0, 0.3983], ["C", 0.6667, 0.3333, 0.3983], ["C", 0.8333, 0.6667, 0.3983], ["C", 0.8333, 0.1667, 0.3983], ["Si", 1.0, 0.5, 0.3591], ["Si", 0.1667, 0.8333, 0.3591], ["Si", 0.0, 0.0, 0.3591], ["Si", 0.1667, 0.3333, 0.3591], ["Si", 0.3333, 0.6667, 0.3591], ["Si", 0.3333, 0.1667, 0.3591], ["Si", 0.5, 0.5, 0.3591], ["Si", 0.6667, 0.8333, 0.3591], ["Si", 0.5, 1.0, 0.3591], ["Si", 0.6667, 0.3333, 0.3591], ["Si", 0.8333, 0.6667, 0.3591], ["Si", 0.8333, 0.1667, 0.3591], ["C", 0.1667, 0.6667, 0.346], ["C", 0.3333, 0.0, 0.346], ["C", 0.1667, 0.1667, 0.346], ["C", 0.3333, 0.5, 0.346], ["C", 0.5, 0.8333, 0.346], ["C", 0.5, 0.3333, 0.346], ["C", 0.6667, 0.6667, 0.346], ["C", 0.8333, 0.0, 0.346], ["C", 0.6667, 0.1667, 0.346], ["C", 0.8333, 0.5, 0.346], ["C", 0.0, 0.8333, 0.346], ["C", 0.0, 0.3333, 0.346], ["H", 0.1667, 0.6667, 0.3238], ["H", 0.3333, 0.0, 0.3238], ["H", 0.1667, 0.1667, 0.3238], ["H", 0.3333, 0.5, 0.3238], ["H", 0.5, 0.8333, 0.3238], ["H", 0.5, 0.3333, 0.3238], ["H", 0.6667, 0.6667, 0.3238], ["H", 0.8333, 0.0, 0.3238], ["H", 0.6667, 0.1667, 0.3238], ["H", 0.8333, 0.5, 0.3238], ["H", 0.0, 0.8333, 0.3238], ["H", 0.0, 0.3333, 0.3238], ["Si", 0.0044, 0.5096, 0.9999], ["Si", 0.1732, 0.849, 0.9967], ["Si", 0.9917, 0.9973, 0.9989], ["Si", 0.1713, 0.333, 0.9968], ["Si", 0.3296, 0.6681, 0.9983], ["Si", 0.3438, 0.172, 0.9989], ["Si", 0.4998, 0.5091, 0.0014], ["Si", 0.6672, 0.8384, 0.9999], ["Si", 0.5053, 0.9997, 0.999], ["Si", 0.669, 0.3361, 0.006], ["Si", 0.8274, 0.6671, 0.0005], ["Si", 0.8409, 0.1769, 0.9989], ["C", 0.1681, 0.6764, 0.012], ["C", 0.3413, 0.0065, 0.0124], ["C", 0.1688, 0.1641, 0.0111], ["C", 0.3306, 0.5015, 0.0129], ["C", 0.4987, 0.8328, 0.0129], ["C", 0.5029, 0.3402, 0.0133], ["C", 0.6672, 0.6724, 0.014], ["C", 0.8329, 0.0064, 0.013], ["C", 0.67, 0.1692, 0.0129], ["C", 0.8355, 0.5037, 0.0136], ["C", 0.998, 0.8341, 0.012], ["C", 0.0061, 0.3413, 0.012], ["Si", 0.1674, 0.6688, 0.0513], ["Si", 0.334, 0.0003, 0.0515], ["Si", 0.1668, 0.1657, 0.051], ["Si", 0.332, 0.5004, 0.0517], ["Si", 0.4991, 0.8326, 0.0518], ["Si", 0.4995, 0.334, 0.0529], ["Si", 0.6669, 0.6684, 0.0525], ["Si", 0.8336, 0.0013, 0.0519], ["Si", 0.6672, 0.1662, 0.0525], ["Si", 0.8345, 0.5011, 0.053], ["Si", 0.0001, 0.8339, 0.0514], ["Si", 0.002, 0.3349, 0.0514], ["C", 0.1667, 0.5, 0.0651], ["C", 0.3333, 0.8333, 0.0651], ["C", 0.1667, 1.0, 0.0651], ["C", 0.3333, 0.3333, 0.0651], ["C", 0.5, 0.6667, 0.0651], ["C", 0.5, 0.1667, 0.0651], ["C", 0.6667, 0.5, 0.0651], ["C", 0.8333, 0.8333, 0.0651], ["C", 0.6667, 1.0, 0.0651], ["C", 0.8333, 0.3333, 0.0651], ["C", 0.0, 0.6667, 0.0651], ["C", 0.0, 0.1667, 0.0651], ["Si", 0.1667, 0.5, 0.1043], ["Si", 0.3333, 0.8333, 0.1043], ["Si", 0.1667, 1.0, 0.1043], ["Si", 0.3333, 0.3333, 0.1043], ["Si", 0.5, 0.6667, 0.1043], ["Si", 0.5, 0.1667, 0.1043], ["Si", 0.6667, 0.5, 0.1043], ["Si", 0.8333, 0.8333, 0.1043], ["Si", 0.6667, 1.0, 0.1043], ["Si", 0.8333, 0.3333, 0.1043], ["Si", 0.0, 0.6667, 0.1043], ["Si", 0.0, 0.1667, 0.1043], ["C", 0.1667, 0.6667, 0.1174], ["C", 0.3333, 0.0, 0.1174], ["C", 0.1667, 0.1667, 0.1174], ["C", 0.3333, 0.5, 0.1174], ["C", 0.5, 0.8333, 0.1174], ["C", 0.5, 0.3333, 0.1174], ["C", 0.6667, 0.6667, 0.1174], ["C", 0.8333, 0.0, 0.1174], ["C", 0.6667, 0.1667, 0.1174], ["C", 0.8333, 0.5, 0.1174], ["C", 0.0, 0.8333, 0.1174], ["C", 0.0, 0.3333, 0.1174], ["Si", 0.1667, 0.6667, 0.1565], ["Si", 0.3333, 0.0, 0.1565], ["Si", 0.1667, 0.1667, 0.1565], ["Si", 0.3333, 0.5, 0.1565], ["Si", 0.5, 0.8333, 0.1565], ["Si", 0.5, 0.3333, 0.1565], ["Si", 0.6667, 0.6667, 0.1565], ["Si", 0.8333, 0.0, 0.1565], ["Si", 0.6667, 0.1667, 0.1565], ["Si", 0.8333, 0.5, 0.1565], ["Si", 0.0, 0.8333, 0.1565], ["Si", 0.0, 0.3333, 0.1565], ["C", 1.0, 0.5, 0.1694], ["C", 0.1667, 0.8333, 0.1694], ["C", 0.0, 0.0, 0.1694], ["C", 0.1667, 0.3333, 0.1694], ["C", 0.3333, 0.6667, 0.1694], ["C", 0.3333, 0.1667, 0.1694], ["C", 0.5, 0.5, 0.1694], ["C", 0.6667, 0.8333, 0.1694], ["C", 0.5, 1.0, 0.1694], ["C", 0.6667, 0.3333, 0.1694], ["C", 0.8333, 0.6667, 0.1694], ["C", 0.8333, 0.1667, 0.1694], ["Si", 1.0, 0.5, 0.2086], ["Si", 0.1667, 0.8333, 0.2086], ["Si", 0.0, 0.0, 0.2086], ["Si", 0.1667, 0.3333, 0.2086], ["Si", 0.3333, 0.6667, 0.2086], ["Si", 0.3333, 0.1667, 0.2086], ["Si", 0.5, 0.5, 0.2086], ["Si", 0.6667, 0.8333, 0.2086], ["Si", 0.5, 1.0, 0.2086], ["Si", 0.6667, 0.3333, 0.2086], ["Si", 0.8333, 0.6667, 0.2086], ["Si", 0.8333, 0.1667, 0.2086], ["C", 0.1667, 0.6667, 0.2217], ["C", 0.3333, 0.0, 0.2217], ["C", 0.1667, 0.1667, 0.2217], ["C", 0.3333, 0.5, 0.2217], ["C", 0.5, 0.8333, 0.2217], ["C", 0.5, 0.3333, 0.2217], ["C", 0.6667, 0.6667, 0.2217], ["C", 0.8333, 0.0, 0.2217], ["C", 0.6667, 0.1667, 0.2217], ["C", 0.8333, 0.5, 0.2217], ["C", 0.0, 0.8333, 0.2217], ["C", 0.0, 0.3333, 0.2217], ["H", 0.1667, 0.6667, 0.2439], ["H", 0.3333, 0.0, 0.2439], ["H", 0.1667, 0.1667, 0.2439], ["H", 0.3333, 0.5, 0.2439], ["H", 0.5, 0.8333, 0.2439], ["H", 0.5, 0.3333, 0.2439], ["H", 0.6667, 0.6667, 0.2439], ["H", 0.8333, 0.0, 0.2439], ["H", 0.6667, 0.1667, 0.2439], ["H", 0.8333, 0.5, 0.2439], ["H", 0.0, 0.8333, 0.2439], ["H", 0.0, 0.3333, 0.2439], ["O", 0.0272, 0.0156, 0.601], ["O", 0.5651, 0.2402, 0.9164], ["N", 0.172, 0.3177, 0.962], ["Dy", 0.8821, 0.8745, 0.632], ["O", 0.018, 0.4528, 0.6608], ["O", 0.3707, 0.8081, 0.7746], ["Dy", 0.5819, 0.4826, 0.824], ["O", 0.0064, 0.0963, 0.9072], ["O", 0.6447, 0.429, 0.6581], ["Dy", 0.7472, 0.3609, 0.8884], ["Dy", 0.7034, 0.6864, 0.8825], ["Dy", 0.0207, 0.6042, 0.7094], ["O", 0.2615, 0.0436, 0.7704], ["O", 0.3218, 0.6621, 0.9647], ["Dy", 0.2314, 0.2456, 0.8071], ["O", 0.7093, 0.4942, 0.8577], ["O", 0.4513, 0.7077, 0.6504], ["O", 0.8479, 0.1921, 0.9654], ["O", 0.7014, 0.1412, 0.6561], ["Dy", 0.5812, 0.9088, 0.7559], ["O", 0.9992, 0.1339, 0.6545], ["O", 0.6805, 0.8327, 0.6034], ["N", 0.1806, 0.2434, 0.8518], ["O", 0.4434, 0.2546, 0.813], ["N", 0.7993, 0.3752, 0.7131], ["Dy", 0.803, 0.021, 0.9339], ["Dy", 0.1582, 0.7856, 0.7784], ["O", 0.8195, 0.5592, 0.9121], ["Dy", 0.9417, 0.6186, 0.8379], ["O", 0.7392, 0.625, 0.7245], ["N", 0.3678, 0.4904, 0.7897], ["N", 0.3851, 0.976, 0.6514], ["O", 0.1579, 0.7064, 0.8184], ["O", 0.4814, 0.4946, 0.6024], ["Dy", 0.4086, 0.6824, 0.8141], ["N", 0.0882, 0.886, 0.7128], ["Dy", 0.8431, 0.8549, 0.8115], ["Dy", 0.0059, 0.2877, 0.8734], ["Dy", 0.8107, 0.4245, 0.7608], ["Dy", 0.0997, 0.025, 0.8744], ["N", 0.7948, 0.6234, 0.7973], ["N", 0.1811, 0.8821, 0.962], ["N", 0.0109, 0.5023, 0.605], ["O", 0.5089, 0.0371, 0.5995], ["O", 0.3793, 0.1943, 0.9648], ["N", 0.2279, 0.6018, 0.7046], ["Dy", 0.9909, 0.6994, 0.9423], ["Dy", 0.4917, 0.1681, 0.7779], ["O", 0.4018, 0.1778, 0.7074], ["O", 0.0263, 0.7864, 0.6424], ["Dy", 0.7235, 0.1435, 0.7022], ["O", 0.4996, 0.6812, 0.7365], ["O", 0.5048, 0.5183, 0.9681], ["O", 0.806, 0.0029, 0.7263], ["Dy", 0.4973, 0.6764, 0.9392], ["Dy", 0.5453, 0.5627, 0.6432], ["Dy", 0.881, 0.5505, 0.6328], ["Dy", 0.5387, 0.2083, 0.6339], ["O", 0.8583, 0.2468, 0.9081], ["O", 0.6928, 0.3509, 0.6027], ["O", 0.6618, 0.8372, 0.9088], ["Dy", 0.5515, 0.9099, 0.6286], ["N", 0.5196, 0.5211, 0.9101], ["Dy", 0.6056, 0.4329, 0.9404], ["Dy", 0.4538, 0.7227, 0.6949], ["Dy", 0.0433, 0.3824, 0.9394], ["O", 0.8072, 0.642, 0.967], ["O", 0.5263, 0.003, 0.9658], ["N", 0.1342, 0.2899, 0.7343], ["N", 0.9211, 0.8226, 0.8526], ["O", 0.1543, 0.3435, 0.603], ["Dy", 0.2079, 0.2209, 0.6311], ["O", 0.635, 0.8016, 0.7899], ["N", 0.7075, 0.1661, 0.7647], ["O", 0.731, 0.7717, 0.6675], ["Dy", 0.3527, 0.4481, 0.8784], ["N", 0.3174, 0.412, 0.6599], ["Dy", 0.928, 0.1653, 0.7593], ["Dy", 0.2381, 0.8988, 0.6178], ["O", 0.8021, 0.1292, 0.5991], ["O", 0.6678, 0.8394, 0.9662], ["Dy", 0.2074, 0.1158, 0.7327], ["Dy", 0.2488, 0.5365, 0.7507], ["Dy", 0.2265, 0.5546, 0.6307], ["O", 0.9637, 0.9862, 0.965], ["O", 0.997, 0.5234, 0.9656], ["Dy", 0.4019, 0.0382, 0.936], ["O", 0.1717, 0.4525, 0.8989], ["N", 0.3307, 0.742, 0.6027], ["O", 0.5123, 0.9439, 0.711], ["O", 0.5728, 0.3718, 0.7551], ["Dy", 0.9088, 0.256, 0.633], ["Dy", 0.6117, 0.4018, 0.7054], ["Dy", 0.8563, 0.8368, 0.7067], ["O", 0.9193, 0.4135, 0.8556], ["Dy", 0.3203, 0.9556, 0.6939], ["O", 0.2283, 0.0192, 0.9078], ["Dy", 0.1392, 0.3682, 0.689], ["Dy", 0.6017, 0.5945, 0.7638], ["N", 0.5129, 0.62, 0.8485], ["Dy", 0.1592, 0.1195, 0.9429], ["N", 0.3362, 0.1509, 0.606], ["O", 0.8246, 0.6747, 0.6027], ["O", 0.9982, 0.0728, 0.7912], ["N", 0.0502, 0.5741, 0.7542]]}, "structure_after_r2scan": {"lattice_angstrom": [[9.228, 5.328, 0.0], [-9.228, 5.328, 0.0], [0.0, 0.0, 48.273]], "sites_fractional": [["Si", 0.9993, 0.4995, 0.5698], ["Si", 0.1638, 0.83, 0.5581], ["Si", 0.0048, 0.0059, 0.5675], ["Si", 0.1655, 0.338, 0.5682], ["Si", 0.3346, 0.6812, 0.57], ["Si", 0.3353, 0.164, 0.5708], ["Si", 0.4946, 0.4978, 0.5692], ["Si", 0.6692, 0.8333, 0.569], ["Si", 0.5074, 0.0041, 0.5675], ["Si", 0.671, 0.335, 0.5692], ["Si", 0.826, 0.662, 0.5681], ["Si", 0.8328, 0.1639, 0.5667], ["C", 0.1642, 0.6638, 0.5537], ["C", 0.3344, 0.9989, 0.5549], ["C", 0.1716, 0.1716, 0.5557], ["C", 0.3319, 0.5063, 0.5562], ["C", 0.5051, 0.8372, 0.5551], ["C", 0.5003, 0.3319, 0.5564], ["C", 0.6629, 0.6647, 0.5553], ["C", 0.8352, 0.9977, 0.5545], ["C", 0.6686, 0.1698, 0.5542], ["C", 0.8342, 0.5013, 0.5553], ["C", 0.9963, 0.8329, 0.555], ["C", 0.999, 0.3336, 0.5549], ["Si", 0.1661, 0.6645, 0.5146], ["Si", 0.3346, 0.0008, 0.5149], ["Si", 0.1681, 0.1687, 0.5162], ["Si", 0.3333, 0.5017, 0.5165], ["Si", 0.5016, 0.8336, 0.516], ["Si", 0.4998, 0.3331, 0.5167], ["Si", 0.6651, 0.6656, 0.5161], ["Si", 0.8334, 0.9995, 0.5157], ["Si", 0.6673, 0.1675, 0.5156], ["Si", 0.8328, 0.4993, 0.5161], ["Si", 0.9979, 0.8327, 0.5147], ["Si", 0.9996, 0.3334, 0.516], ["C", 0.1667, 0.5, 0.5026], ["C", 0.3333, 0.8333, 0.5026], ["C", 0.1667, 1.0, 0.5026], ["C", 0.3333, 0.3333, 0.5026], ["C", 0.5, 0.6667, 0.5026], ["C", 0.5, 0.1667, 0.5026], ["C", 0.6667, 0.5, 0.5026], ["C", 0.8333, 0.8333, 0.5026], ["C", 0.6667, 1.0, 0.5026], ["C", 0.8333, 0.3333, 0.5026], ["C", 0.0, 0.6667, 0.5026], ["C", 0.0, 0.1667, 0.5026], ["Si", 0.1667, 0.5, 0.4634], ["Si", 0.3333, 0.8333, 0.4634], ["Si", 0.1667, 1.0, 0.4634], ["Si", 0.3333, 0.3333, 0.4634], ["Si", 0.5, 0.6667, 0.4634], ["Si", 0.5, 0.1667, 0.4634], ["Si", 0.6667, 0.5, 0.4634], ["Si", 0.8333, 0.8333, 0.4634], ["Si", 0.6667, 1.0, 0.4634], ["Si", 0.8333, 0.3333, 0.4634], ["Si", 0.0, 0.6667, 0.4634], ["Si", 0.0, 0.1667, 0.4634], ["C", 0.1667, 0.6667, 0.4503], ["C", 0.3333, 0.0, 0.4503], ["C", 0.1667, 0.1667, 0.4503], ["C", 0.3333, 0.5, 0.4503], ["C", 0.5, 0.8333, 0.4503], ["C", 0.5, 0.3333, 0.4503], ["C", 0.6667, 0.6667, 0.4503], ["C", 0.8333, 0.0, 0.4503], ["C", 0.6667, 0.1667, 0.4503], ["C", 0.8333, 0.5, 0.4503], ["C", 0.0, 0.8333, 0.4503], ["C", 0.0, 0.3333, 0.4503], ["Si", 0.1667, 0.6667, 0.4112], ["Si", 0.3333, 0.0, 0.4112], ["Si", 0.1667, 0.1667, 0.4112], ["Si", 0.3333, 0.5, 0.4112], ["Si", 0.5, 0.8333, 0.4112], ["Si", 0.5, 0.3333, 0.4112], ["Si", 0.6667, 0.6667, 0.4112], ["Si", 0.8333, 0.0, 0.4112], ["Si", 0.6667, 0.1667, 0.4112], ["Si", 0.8333, 0.5, 0.4112], ["Si", 0.0, 0.8333, 0.4112], ["Si", 0.0, 0.3333, 0.4112], ["C", 1.0, 0.5, 0.3983], ["C", 0.1667, 0.8333, 0.3983], ["C", 0.0, 0.0, 0.3983], ["C", 0.1667, 0.3333, 0.3983], ["C", 0.3333, 0.6667, 0.3983], ["C", 0.3333, 0.1667, 0.3983], ["C", 0.5, 0.5, 0.3983], ["C", 0.6667, 0.8333, 0.3983], ["C", 0.5, 1.0, 0.3983], ["C", 0.6667, 0.3333, 0.3983], ["C", 0.8333, 0.6667, 0.3983], ["C", 0.8333, 0.1667, 0.3983], ["Si", 1.0, 0.5, 0.3591], ["Si", 0.1667, 0.8333, 0.3591], ["Si", 0.0, 0.0, 0.3591], ["Si", 0.1667, 0.3333, 0.3591], ["Si", 0.3333, 0.6667, 0.3591], ["Si", 0.3333, 0.1667, 0.3591], ["Si", 0.5, 0.5, 0.3591], ["Si", 0.6667, 0.8333, 0.3591], ["Si", 0.5, 1.0, 0.3591], ["Si", 0.6667, 0.3333, 0.3591], ["Si", 0.8333, 0.6667, 0.3591], ["Si", 0.8333, 0.1667, 0.3591], ["C", 0.1667, 0.6667, 0.346], ["C", 0.3333, 0.0, 0.346], ["C", 0.1667, 0.1667, 0.346], ["C", 0.3333, 0.5, 0.346], ["C", 0.5, 0.8333, 0.346], ["C", 0.5, 0.3333, 0.346], ["C", 0.6667, 0.6667, 0.346], ["C", 0.8333, 0.0, 0.346], ["C", 0.6667, 0.1667, 0.346], ["C", 0.8333, 0.5, 0.346], ["C", 0.0, 0.8333, 0.346], ["C", 0.0, 0.3333, 0.346], ["H", 0.1667, 0.6667, 0.3238], ["H", 0.3333, 0.0, 0.3238], ["H", 0.1667, 0.1667, 0.3238], ["H", 0.3333, 0.5, 0.3238], ["H", 0.5, 0.8333, 0.3238], ["H", 0.5, 0.3333, 0.3238], ["H", 0.6667, 0.6667, 0.3238], ["H", 0.8333, 0.0, 0.3238], ["H", 0.6667, 0.1667, 0.3238], ["H", 0.8333, 0.5, 0.3238], ["H", 0.0, 0.8333, 0.3238], ["H", 0.0, 0.3333, 0.3238], ["Si", 0.0043, 0.505, 0.9989], ["Si", 0.1681, 0.8402, 0.9984], ["Si", 0.9904, 0.993, 0.9997], ["Si", 0.1691, 0.3287, 0.9962], ["Si", 0.331, 0.6665, 0.9981], ["Si", 0.3401, 0.1642, 0.999], ["Si", 0.5009, 0.5037, 0.0015], ["Si", 0.6639, 0.8322, 0.0001], ["Si", 0.5022, 0.9958, 0.9997], ["Si", 0.6689, 0.3327, 0.0082], ["Si", 0.8296, 0.6667, 0.9998], ["Si", 0.8377, 0.1699, 0.9988], ["C", 0.1671, 0.6702, 0.0121], ["C", 0.3383, 0.0012, 0.013], ["C", 0.1676, 0.1614, 0.0109], ["C", 0.3311, 0.4982, 0.0122], ["C", 0.498, 0.8302, 0.0132], ["C", 0.5009, 0.3339, 0.0133], ["C", 0.6671, 0.668, 0.0138], ["C", 0.8305, 0.0012, 0.013], ["C", 0.6689, 0.1657, 0.0129], ["C", 0.8355, 0.5013, 0.0129], ["C", 0.9968, 0.8314, 0.0129], ["C", 0.0038, 0.3364, 0.0114], ["Si", 0.1673, 0.6673, 0.0513], ["Si", 0.3333, 0.9994, 0.0518], ["Si", 0.1666, 0.165, 0.051], ["Si", 0.332, 0.5, 0.0513], ["Si", 0.4987, 0.8319, 0.0518], ["Si", 0.4991, 0.3329, 0.0531], ["Si", 0.667, 0.6681, 0.0523], ["Si", 0.833, 0.0002, 0.0519], ["Si", 0.6671, 0.1656, 0.0528], ["Si", 0.8347, 0.501, 0.0529], ["Si", 0.9993, 0.8332, 0.0517], ["Si", 0.0019, 0.3342, 0.0511], ["C", 0.1667, 0.5, 0.0651], ["C", 0.3333, 0.8333, 0.0651], ["C", 0.1667, 1.0, 0.0651], ["C", 0.3333, 0.3333, 0.0651], ["C", 0.5, 0.6667, 0.0651], ["C", 0.5, 0.1667, 0.0651], ["C", 0.6667, 0.5, 0.0651], ["C", 0.8333, 0.8333, 0.0651], ["C", 0.6667, 1.0, 0.0651], ["C", 0.8333, 0.3333, 0.0651], ["C", 0.0, 0.6667, 0.0651], ["C", 0.0, 0.1667, 0.0651], ["Si", 0.1667, 0.5, 0.1043], ["Si", 0.3333, 0.8333, 0.1043], ["Si", 0.1667, 1.0, 0.1043], ["Si", 0.3333, 0.3333, 0.1043], ["Si", 0.5, 0.6667, 0.1043], ["Si", 0.5, 0.1667, 0.1043], ["Si", 0.6667, 0.5, 0.1043], ["Si", 0.8333, 0.8333, 0.1043], ["Si", 0.6667, 1.0, 0.1043], ["Si", 0.8333, 0.3333, 0.1043], ["Si", 0.0, 0.6667, 0.1043], ["Si", 0.0, 0.1667, 0.1043], ["C", 0.1667, 0.6667, 0.1174], ["C", 0.3333, 0.0, 0.1174], ["C", 0.1667, 0.1667, 0.1174], ["C", 0.3333, 0.5, 0.1174], ["C", 0.5, 0.8333, 0.1174], ["C", 0.5, 0.3333, 0.1174], ["C", 0.6667, 0.6667, 0.1174], ["C", 0.8333, 0.0, 0.1174], ["C", 0.6667, 0.1667, 0.1174], ["C", 0.8333, 0.5, 0.1174], ["C", 0.0, 0.8333, 0.1174], ["C", 0.0, 0.3333, 0.1174], ["Si", 0.1667, 0.6667, 0.1565], ["Si", 0.3333, 0.0, 0.1565], ["Si", 0.1667, 0.1667, 0.1565], ["Si", 0.3333, 0.5, 0.1565], ["Si", 0.5, 0.8333, 0.1565], ["Si", 0.5, 0.3333, 0.1565], ["Si", 0.6667, 0.6667, 0.1565], ["Si", 0.8333, 0.0, 0.1565], ["Si", 0.6667, 0.1667, 0.1565], ["Si", 0.8333, 0.5, 0.1565], ["Si", 0.0, 0.8333, 0.1565], ["Si", 0.0, 0.3333, 0.1565], ["C", 1.0, 0.5, 0.1694], ["C", 0.1667, 0.8333, 0.1694], ["C", 0.0, 0.0, 0.1694], ["C", 0.1667, 0.3333, 0.1694], ["C", 0.3333, 0.6667, 0.1694], ["C", 0.3333, 0.1667, 0.1694], ["C", 0.5, 0.5, 0.1694], ["C", 0.6667, 0.8333, 0.1694], ["C", 0.5, 1.0, 0.1694], ["C", 0.6667, 0.3333, 0.1694], ["C", 0.8333, 0.6667, 0.1694], ["C", 0.8333, 0.1667, 0.1694], ["Si", 1.0, 0.5, 0.2086], ["Si", 0.1667, 0.8333, 0.2086], ["Si", 0.0, 0.0, 0.2086], ["Si", 0.1667, 0.3333, 0.2086], ["Si", 0.3333, 0.6667, 0.2086], ["Si", 0.3333, 0.1667, 0.2086], ["Si", 0.5, 0.5, 0.2086], ["Si", 0.6667, 0.8333, 0.2086], ["Si", 0.5, 1.0, 0.2086], ["Si", 0.6667, 0.3333, 0.2086], ["Si", 0.8333, 0.6667, 0.2086], ["Si", 0.8333, 0.1667, 0.2086], ["C", 0.1667, 0.6667, 0.2217], ["C", 0.3333, 0.0, 0.2217], ["C", 0.1667, 0.1667, 0.2217], ["C", 0.3333, 0.5, 0.2217], ["C", 0.5, 0.8333, 0.2217], ["C", 0.5, 0.3333, 0.2217], ["C", 0.6667, 0.6667, 0.2217], ["C", 0.8333, 0.0, 0.2217], ["C", 0.6667, 0.1667, 0.2217], ["C", 0.8333, 0.5, 0.2217], ["C", 0.0, 0.8333, 0.2217], ["C", 0.0, 0.3333, 0.2217], ["H", 0.1667, 0.6667, 0.2439], ["H", 0.3333, 0.0, 0.2439], ["H", 0.1667, 0.1667, 0.2439], ["H", 0.3333, 0.5, 0.2439], ["H", 0.5, 0.8333, 0.2439], ["H", 0.5, 0.3333, 0.2439], ["H", 0.6667, 0.6667, 0.2439], ["H", 0.8333, 0.0, 0.2439], ["H", 0.6667, 0.1667, 0.2439], ["H", 0.8333, 0.5, 0.2439], ["H", 0.0, 0.8333, 0.2439], ["H", 0.0, 0.3333, 0.2439], ["O", 0.0205, 0.0067, 0.6013], ["O", 0.5237, 0.1901, 0.9145], ["N", 0.1636, 0.3074, 0.9612], ["Dy", 0.8666, 0.8529, 0.6302], ["O", 0.0024, 0.434, 0.6613], ["O", 0.3564, 0.844, 0.7719], ["Dy", 0.5441, 0.4032, 0.8245], ["O", 0.9978, 0.0619, 0.9075], ["O", 0.6356, 0.3925, 0.6584], ["Dy", 0.7215, 0.3078, 0.8893], ["Dy", 0.679, 0.6275, 0.8827], ["Dy", 0.9984, 0.5358, 0.7079], ["O", 0.1996, 0.9958, 0.771], ["O", 0.3307, 0.6655, 0.9644], ["Dy", 0.1982, 0.165, 0.8069], ["O", 0.6786, 0.4324, 0.8582], ["O", 0.4242, 0.6599, 0.6534], ["O", 0.8395, 0.1758, 0.965], ["O", 0.6728, 0.0906, 0.6588], ["Dy", 0.5409, 0.843, 0.7567], ["O", 0.9886, 0.119, 0.6557], ["O", 0.6758, 0.8326, 0.6035], ["N", 0.1637, 0.1824, 0.8528], ["O", 0.4143, 0.1787, 0.8093], ["N", 0.7683, 0.3237, 0.7127], ["Dy", 0.7948, 0.9916, 0.9343], ["Dy", 0.1214, 0.7323, 0.7755], ["O", 0.7925, 0.5023, 0.9138], ["Dy", 0.9089, 0.5589, 0.8366], ["O", 0.6427, 0.561, 0.7188], ["N", 0.3323, 0.4119, 0.7916], ["N", 0.361, 0.9437, 0.6523], ["O", 0.1195, 0.6501, 0.8151], ["O", 0.4786, 0.4874, 0.6026], ["Dy", 0.3777, 0.6055, 0.8158], ["N", 0.0541, 0.7989, 0.7137], ["Dy", 0.7931, 0.7842, 0.8138], ["Dy", 0.9822, 0.2326, 0.8734], ["Dy", 0.7788, 0.3493, 0.7589], ["Dy", 0.0673, 0.9613, 0.8756], ["N", 0.7494, 0.5603, 0.7985], ["N", 0.1695, 0.8648, 0.964], ["N", 0.0116, 0.5065, 0.6048], ["O", 0.5132, 0.0171, 0.6011], ["O", 0.3706, 0.1762, 0.9644], ["N", 0.205, 0.5289, 0.7058], ["Dy", 0.9935, 0.6969, 0.9392], ["Dy", 0.4383, 0.0897, 0.7712], ["O", 0.3772, 0.0895, 0.7156], ["O", 0.0159, 0.7717, 0.6416], ["Dy", 0.6936, 0.0814, 0.7059], ["O", 0.4344, 0.6122, 0.744], ["O", 0.5106, 0.5024, 0.9682], ["O", 0.778, 0.918, 0.7272], ["Dy", 0.4921, 0.648, 0.9396], ["Dy", 0.5316, 0.523, 0.6445], ["Dy", 0.8685, 0.5346, 0.6318], ["Dy", 0.5252, 0.1785, 0.633], ["O", 0.8356, 0.1971, 0.9081], ["O", 0.6858, 0.3396, 0.6033], ["O", 0.663, 0.7952, 0.9093], ["Dy", 0.5251, 0.867, 0.6321], ["N", 0.4908, 0.4719, 0.9108], ["Dy", 0.5795, 0.3864, 0.9399], ["Dy", 0.4346, 0.6347, 0.6987], ["Dy", 0.02, 0.3569, 0.9388], ["O", 0.8199, 0.6497, 0.9662], ["O", 0.5204, 0.9999, 0.9666], ["N", 0.0924, 0.2141, 0.733], ["N", 0.8886, 0.7605, 0.8536], ["O", 0.1613, 0.3414, 0.603], ["Dy", 0.1939, 0.1971, 0.629], ["O", 0.5843, 0.7371, 0.7926], ["N", 0.6855, 0.101, 0.7584], ["O", 0.7174, 0.7331, 0.6646], ["Dy", 0.3257, 0.3914, 0.8791], ["N", 0.3181, 0.3553, 0.6648], ["Dy", 0.8917, 0.0803, 0.7593], ["Dy", 0.2238, 0.8738, 0.6177], ["O", 0.8239, 0.1436, 0.5996], ["O", 0.6582, 0.8249, 0.9664], ["Dy", 0.161, 0.036, 0.7302], ["Dy", 0.1989, 0.4486, 0.7513], ["Dy", 0.2056, 0.5305, 0.6301], ["O", 0.9622, 0.9815, 0.9656], ["O", 0.9991, 0.5165, 0.9644], ["Dy", 0.371, 0.9896, 0.9373], ["O", 0.1451, 0.4033, 0.8973], ["N", 0.3262, 0.7229, 0.6039], ["O", 0.4893, 0.8653, 0.7095], ["O", 0.5533, 0.3178, 0.7534], ["Dy", 0.8769, 0.2261, 0.6384], ["Dy", 0.5701, 0.3341, 0.7048], ["Dy", 0.8205, 0.762, 0.7047], ["O", 0.8924, 0.3574, 0.8554], ["Dy", 0.2975, 0.8779, 0.6947], ["O", 0.1647, 0.911, 0.9095], ["Dy", 0.1204, 0.3053, 0.6885], ["Dy", 0.5569, 0.5218, 0.7644], ["N", 0.4878, 0.5588, 0.8486], ["Dy", 0.1529, 0.1089, 0.9432], ["N", 0.3315, 0.1333, 0.6059], ["O", 0.8169, 0.6639, 0.6021], ["O", 0.9477, 0.9996, 0.795], ["N", 0.0222, 0.5092, 0.7542]]}, "definitions": "The barrier for holes is the channel's valence edge less the insulator's, and that for electrons is the insulator's conduction edge less the channel's. By our own rule, the glass's valence edge passes over one filled level for every 20 anions, which in oxides usually puts it 0.2 to 0.7 eV under the highest, and with nitrogen can put it further. Its conduction edge passes over up to as many empty levels that are spread over fewer than ten atoms.", "run_times": ["r²SCAN and HSE06 on the channel's crystal in our DFT code (8 atoms): 8 s on 16 vCPUs (Intel Xeon).", "melt, quench and vibrations of the glass with PET-MAD, 6 runs (99 atoms): 1,450 to 2,124 s each on 4 vCPUs (AMD EPYC).", "r²SCAN relaxation of the glass in our DFT code, 6 runs (99 atoms): 302 to 860 s each on 16 vCPUs (Intel Xeon).", "levels of the glass in our DFT code, once with HSE06 and twice with dielectric-dependent PBE0, 6 runs (99 atoms): 347 to 723 s each on 16 vCPUs (Intel Xeon).", "melt and quench of the insulator on the channel with PET-MAD, 10 runs (273 atoms): 664 to 1,235 s each on 16 vCPUs (AMD EPYC, Intel Xeon).", "r²SCAN relaxation of the stack in our DFT code, 10 runs (369 atoms): 326 to 943 s each on 16 vCPUs (Intel Xeon)."]}